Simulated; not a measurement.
{"formula": "Rb3Ce2NpS6", "space_group": "C2/m", "property": "Bader charges", "method": {"name": "r²SCAN+rVV10, with Bader's analysis of the density", "program": "our DFT code", "known_error": "In our tests on over 100 crystals, our DFT code's and VASP's mean charges of an element differed by 0.01 e in the median, and by about 0.3 e at most, in perchlorates, where our DFT code's match a calculation with all the electrons."}, "notes": ["A Bader charge is not an oxidation state: in a salt it's usually smaller, and in an alloy it also counts how the atoms share the space.", "Our own script averages the atoms' charges, and gives any maximum of the density on a bond between two like atoms of a non-metal or metalloid to those atoms.", "The values leave out spin–orbit coupling.", "The remaining notes are on the crystal's structure and ground state.", "r²SCAN leaves the 4f electron of trivalent Ce at the Fermi level, which can make an insulator a metal. A partly filled 4f shell has several states in r²SCAN, and a calculation can end in one that is up to 0.1 eV per atom above the lowest.", "A partly filled 5f shell has several states in r²SCAN, and a calculation can end in one that is up to 0.1 eV per atom above the lowest, with another gap and another ranking of the magnetic orders.", "The ground state's moments on neptunium are the spins alone, without the orbital moments that spin–orbit coupling brings. The real moments on neptunium, and their order, may be quite different, or they may vanish.", "r²SCAN puts the filled 5f levels of neptunium too high and the empty ones too low, so the real gap may be much wider than r²SCAN's.", "r²SCAN+rVV10 can choose the wrong magnetic order, or give one to a crystal that really has none."], "caution": "The crystal's structure or ground state is in some doubt; see the notes after the results.", "structure": {"cell": {"a": 7.308, "b": 12.658, "c": 7.982, "beta": 107.72}, "sites": [["Rb", "2a", 0, 0, 0], ["Rb", "4g", 0, 0.3323, 0], ["Ce", "4h", 0, 0.1662, 0.5], ["Np", "2d", 0, 0.5, 0.5], ["S", "4i", 0.2366, 0, 0.699], ["S", "8j", 0.2314, 0.3353, 0.6985]], "relaxed_in": "r²SCAN+rVV10", "starting_structure": "a calculated one from the Alexandria database"}, "values": {"mean_charges_e": {"Rb": 0.8, "Ce": 1.87, "Np": 1.91, "S": -1.34}, "mean_basin_volumes_Å3": {"Rb": 28.1, "Ce": 20.8, "Np": 21.6, "S": 34.0}}, "ground_state": {"method": "r²SCAN+rVV10", "program": "our DFT code", "energy_above_hull_meV_per_atom": 0, "magnetic_order": "ferromagnetic", "kind_of_order_is_decided_in_this_method": false}, "notes_on_the_results": {"notes": ["The remaining notes are on the crystal's structure and ground state.", "The magnetic order is undecided, since the runs disagree on how the lowest states rank.", "The magnetic order is in doubt, since the runs that ranked the orders may have filled the orbitals differently."]}, "run_times": {"this_property": ["Our DFT code, r²SCAN+rVV10 single point with Bader charges (12 atoms, 5×5×5 k-mesh, spin-polarised): 96 s on 16 vCPUs (Intel Xeon)."]}}